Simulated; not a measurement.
{"formula": "Ba4UN4", "space_group": "C2/m", "property": "magnetic ground state among collinear orders", "method": {"name": "r²SCAN+rVV10", "program": "dft", "known_error": "On compounds of Ce, Yb and the actinides in our tests, it told rightly whether a magnet has a net moment or is an antiferromagnet in 29 of 41, and gave moments to 30 of 43 that have no magnetic order. Its competing phases and elements may have used any of our builds. Put on one zero, their energies agreed within 0.13 meV per atom in nine of ten, but about one magnetic run in fifty ended in another state."}, "notes": ["The moments are spins alone, and a site's is that within a sphere whose radius is about 0.4 of its atom's shortest bond.", "The values with spin–orbit coupling rest on a further run, with no atom moved and the spins started along c. All the others leave it out.", "The polarisation is averaged over about 0.1 eV.", "In our tests against measurement, r²SCAN bound U₂N₃ too strongly, by 0.12 to 0.15 eV per atom, though it had UN's formation energy right.", "DFT can miss strong correlation in the 5f bands of uranium, so the real states at the Fermi level may be quite different."], "caution": "Some of these results are doubtful; see the notes after them.", "structure": {"cell": {"a": 12.695, "b": 3.714, "c": 10.726, "beta": 111.6}, "sites": [["Ba", "4i", 0.222, 0, 0.8345], ["Ba", "4i", 0.4228, 0, 0.6749], ["U", "2a", 0, 0, 0], ["N", "4i", 0.1251, 0, 0.1835], ["N", "4i", 0.415, 0, 0.0651]], "relaxed_in": "r²SCAN+rVV10", "starting_structure": "a calculated one from the Alexandria database"}, "values": {"magnetic_order": "ferromagnetic", "kind_of_order_is_decided_in_this_method": false, "net_moment_μB_per_formula_unit": 0.38, "magnetisation_T": 0.019, "site_moments_μB": {"U": 0.05}, "spin_polarisation_at_fermi_level_percent": 21, "with_spin_orbit": {"net_spin_moment_μB_per_formula_unit": 0.29}, "without_it_on_the_same_k_points": {"net_spin_moment_μB_per_formula_unit": 0.29}, "list_of_orders": [{"order": "parallel spins", "energy_meV_per_magnetic_atom": 0}, {"order": "no moments", "energy_meV_per_magnetic_atom": 16.8}]}, "ground_state": {"method": "r²SCAN+rVV10", "program": "dft", "energy_above_hull_meV_per_atom": 0}, "notes_on_the_results": {"notes": ["By their coarse meshes of k-points, the list's energies can be several meV off.", "The magnetic order is undecided, since no order with opposed spins was tried. The values are for parallel spins. DFT often gives a metal weak moments that the real one lacks, so this one's may not be real.", "This is the lowest state found from two collinear starts. The list's distances and energies, per U, are from rougher runs with fewer k-points, on the structure relaxed from parallel spins. With the two compared states relaxed and with the full k-points, the best other state lies 15.5 meV per U higher. Most of the moment lies outside the spheres of the atoms that count as magnetic, so these energies aren't couplings between those atoms' spins."]}}